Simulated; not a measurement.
{"formula": "CuGeO3", "space_group": "Pmma", "property": "altermagnetism and spin splitting", "method": {"name": "r²SCAN+U+rVV10 (U = 3 eV on Cu)", "program": "dft", "known_error": "Its classing of a given order agreed with a second analysis for all 137 antiferromagnets in our tests, so it is as sure as the calculated order and structure."}, "notes": ["The remaining notes are on the crystal's structure and ground state.", "In our tests on ten oxides and oxychlorides of divalent Cu, the gap in r²SCAN with a U missed measured ones by 0.4 eV on average, and was from 1.0 too narrow to 0.4 too wide.", "r²SCAN+U+rVV10 can choose the wrong magnetic order, or give one to a crystal that really has none."], "values": {"is_altermagnet": false, "largest_spin_moment_within_a_sphere_μB": 0.73, "best_other_order_less_best_altermagnet_meV_per_magnetic_atom": -12}, "structure": {"cell": {"a": 8.215, "b": 2.947, "c": 4.806}, "sites": [["Cu", "2a", 0, 0, 0], ["Ge", "2f", 0.25, 0.5, 0.437], ["O", "2e", 0.25, 0, 0.6448], ["O", "4j", 0.078, 0.5, 0.2247]], "relaxed_in": "r²SCAN+U+rVV10 (U = 3 eV on Cu)", "starting_structure": "a calculated one from the Materials Project"}, "ground_state": {"method": "r²SCAN+U+rVV10", "program": "dft", "energy_above_hull_meV_per_atom": 43, "magnetic_order": "antiferromagnetic"}, "notes_on_the_results": {"notes": ["In the calculated order, spins are opposed in all of the Cu–Cu pairs at 2.95 Å and in all at 4.11 Å. The real crystal's pattern can be another.", "It isn't an altermagnet, since a translation takes one spin's atoms to the other's, which makes the two spins' bands the same at every k-point. Of the orders that were searched, the best altermagnet lies 12 meV per Cu higher. That compares the best order of each sort on the structure and k-points of the search's rougher runs, and so leaves out what each gains by relaxing.", "The remaining notes are on the crystal's structure and ground state.", "The crystal's relaxation began in space group Pmna with 20 atoms in the primitive cell, and ended within 0.03 Å of the higher symmetry of space group Pmma."]}}